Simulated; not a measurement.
{"formula": "Na2Sn(OH)6", "space_group": "R-3", "property": "band gap", "method": {"name": "HSE06, without phonons or spin–orbit coupling, but for the values that name the coupling", "program": "dft"}, "notes": ["The change that spin–orbit coupling makes to the gap is from HSE06 made self-consistent with it.", "Coordinates of k are in the reciprocal axes of the conventional cell.", "The remaining notes are on the crystal's structure and ground state.", "A real form can lie above another if it is made at high pressure or temperature. DFT can also misrank two forms, as r²SCAN puts rutile above anatase, and hcp Co above bcc."], "structure": {"cell": {"a": 5.875, "c": 13.922}, "sites": [["Na", "6c", 0, 0, 0.333], ["Sn", "3a", 0, 0, 0], ["O", "18f", 0.0017, 0.296, 0.0813], ["H", "18f", 0.039, 0.2787, 0.1476]], "relaxed_in": "r²SCAN+rVV10", "starting_structure": "a measured one from the Crystallography Open Database"}, "values": {"band_gap_eV": 5.45, "gap_type": "indirect", "valence_top_at": "zone-boundary point k = (0, 0.5, 1)", "conduction_bottom_at": "Γ", "least_direct_gap_eV": 5.62, "least_direct_gap_at": "Γ", "band_gap_with_spin_orbit_eV": 5.45, "least_direct_gap_with_spin_orbit_eV": 5.6}, "ground_state": {"method": "r²SCAN+rVV10", "program": "dft", "energy_above_hull_meV_per_atom": 8, "band_gap_eV": 4.19, "band_gap_with_spin_orbit_eV": 4.19, "magnetic_order": "none"}, "notes_on_the_results": {"notes": ["The remaining notes are on the crystal's structure and ground state.", "The crystal lies 8 meV per atom above another structure of this formula, one from OQMD in space group P-3."], "on_the_method": {"known_error": "In our tests on crystals other than halides to which it gave 4 to 6 eV, HSE06 missed 14 measured band gaps by 0.4 eV on average, nearly always too narrow, and 28 edges of absorption by as much, either way."}}, "run_times": {"this_property": ["HSE06 single point with band energies, 2 runs (15 atoms): 8 s (3×3×3 k-mesh, bands at 1 k-point) and 10 s (50 k-points, bands at 2 k-points) on 16 vCPUs (AMD EPYC).", "HSE06+SOC single point with band energies (15 atoms, 3×3×3 k-mesh, bands at 1 k-point): 43 s on 16 vCPUs (AMD EPYC).", "Together these used 16 vCPU-minutes."]}}